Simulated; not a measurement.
{"formula": "MoSe2", "space_group": "P6_3/mmc", "property": "a dopant's or impurity's charge states, levels and formation energy", "of": {"defect": "interstitial K"}, "series": ["Guests between the atoms in MoSe2 (P6_3/mmc)", "K between the atoms in different crystals"], "results": {"r²SCAN+rVV10": {"method": {"name": "r²SCAN+rVV10 supercell at one k-point, searched from several starting structures in PBEsol, corrected for its size, and set against HSE06's band edges, with the energies of the states that are stable or nearly so from a larger supercell of 114 atoms at four k-points", "program": "VASP 6.6.1 for the supercells and the alignment of the band edges, and our DFT code for the host's permittivities, gap in HSE06 and competing phases, with our own scripts for the search, the relaxations and the size correction", "known_error": "As it's run here, against 10 measured levels of interstitials (all in Si or Ge), this method was 0.08 eV off on average, or 7% of the gap (18% at worst), where guessing mid-gap is 27% off. Any that it didn't find in the gap (2) count as at its edge. That passed our mark. The tests of the method as it's run here weren't blind: the calculation, and our rules for which values count, were refined after results on those cases had been seen, though nothing was fitted to them. Formation energies were checked only for 8 interstitial 3d metals in Si, and were 0.43 eV (16%) from measured ones on average, and mostly too low.", "formation_energies": "They are VASP's, all lowered by 0.04 eV, which is our DFT code's difference from it on single points at a charge of +1, each with its own elements. That is because VASP's PAW files here are lighter."}, "values": {"host_band_gap_in_HSE06_eV": 1.39, "stable_charges": [1, 0], "transition_levels": [{"charges": "+1/0", "rests_on": "a hydrogen-like model with r²SCAN's band mass", "above_valence_band_eV": 1.34, "below_conduction_band_eV": 0.05, "kind": "shallow donor"}], "formation_energy_with_fermi_level_at_valence_band_top_eV": {"+1": 1.73, "0": 3.07}, "formation_energy_with_fermi_level_in_mid_gap_eV": 2.43, "growth_for_these_energies": {"favours_the_defect": "most", "chemical_potentials_from_elements_at_0_K_eV": {"K": -1.52}, "in_equilibrium_with": ["solid KMo₃Se₃ from the Materials Project", "solid K₂Se from the Materials Project"]}}, "bader_charges": {"method": "Bader's partition of r²SCAN+rVV10's density in our DFT code, on VASP's structures and spins, in units of e. They are usually much smaller than formal charges.", "by_the_cell's_charge": {"+1": {"guest": 0.73, "nearest_neighbours": [{"element": "Se", "count": 6, "mean_charge": -0.61, "in_the_perfect_crystal": -0.53}]}}}, "second_code": {"method": "Our DFT code repeated the stable states in r²SCAN+rVV10 as single points on VASP's structures and spins, with its own PAW files and its own energies of the elements. It then searched each for a lower electronic state, with the spin free and the atoms held. The structures, the band edges, any change in a larger supercell and any hydrogen-like estimate are taken from the first calculation, so those aren't checked.", "formation_energy_from_the_elements_in_mid_gap": {"VASP_eV": 0.95, "dft_eV": 0.91, "difference_as_percent": -4.3}, "search_by_charge": {"+1": "It found no state more than 0.05 eV lower."}}}, "HSE06": {"method": {"name": "HSE06 supercell at one k-point, with the atoms relaxed from where r²SCAN+rVV10 left them after a search in PBEsol, and corrected for its size, with r²SCAN+rVV10's changes of energy in a larger supercell of 114 atoms at four k-points", "program": "Our DFT code, after the semilocal runs in VASP 6.6.1, with our own scripts for the search, the relaxations and the size correction", "known_error": "As it's run here, against 9 measured levels of interstitials (all in Si or Ge), this method was 0.13 eV off on average, or 12% of the gap (28% at worst), where guessing mid-gap is 26% off. Any that it didn't find in the gap (2) count as at its edge. That missed our pass mark, since it lacked over a fifth of the levels. It gave no value for 1 more. The tests of the method as it's run here weren't blind: the calculation, and our rules for which values count, were refined after results on those cases had been seen, though nothing was fitted to them."}, "values": {"host_band_gap_eV": 1.41, "stable_charges": [1, 0], "transition_levels": [{"charges": "+1/0", "rests_on": "a hydrogen-like model with r²SCAN's band mass", "above_valence_band_eV": 1.36, "below_conduction_band_eV": 0.05, "kind": "shallow donor"}]}}, "DD-RSH-CAM": {"method": {"name": "DD-RSH-CAM supercell at one k-point, with the atoms relaxed from where r²SCAN+rVV10 left them after a search in PBEsol, and corrected for its size, with r²SCAN+rVV10's changes of energy in a larger supercell of 114 atoms at four k-points", "program": "Our DFT code, after the semilocal runs in VASP 6.6.1, with our own scripts for the search, the relaxations and the size correction", "known_error": "As it's run here, against 9 measured levels of interstitials (all in Si or Ge), this method was 0.23 eV off on average, or 20% of the gap (54% at worst), and mostly too high, where guessing mid-gap is 26% off. Any that it didn't find in the gap (2) count as at its edge. That missed our pass mark, since it lacked over a fifth of the levels. It gave no value for 1 more. The tests of the method as it's run here weren't blind: the calculation, and our rules for which values count, were refined after results on those cases had been seen, though nothing was fitted to them."}, "values": {"host_band_gap_eV": 1.38, "stable_charges": [1, 0], "transition_levels": [{"charges": "+1/0", "rests_on": "a hydrogen-like model with r²SCAN's band mass", "above_valence_band_eV": 1.33, "below_conduction_band_eV": 0.05, "kind": "shallow donor"}]}}}, "agreement": "The functionals r²SCAN+rVV10, HSE06 and DD-RSH-CAM agree that this defect can turn positive (a donor level), and that it is stable at a charge of +1 and 0. A level counts here however deep it is, and needn't dope the crystal. The one level that can be compared is (+1/0): r²SCAN+rVV10, HSE06 and DD-RSH-CAM make it shallow by the same hydrogen-like model, and differ by under 1% of the gap. These results aren't independent: the hybrids start from r²SCAN+rVV10's structures and spins, or from each other's, and try no other charge, and r²SCAN+rVV10 takes HSE06's band edges.", "formation_energy_from_the_elements_in_mid_gap": {"about": "The guest comes from its element at 0 K, and any atom that it replaces returns to its own, so no compound limits their chemical potentials. The Fermi level is in the middle of HSE06's gap, and each method has its own lowest charge there. The elements have r²SCAN's structures and magnetic orders in each method, but for weak moments and moves worth under 0.05 eV, and any change that r²SCAN found in a larger supercell is added in each. Unless it's noted otherwise, the r²SCAN and rev-vdW-DF2 values are VASP's, shifted by our DFT code's difference from it on single points in r²SCAN. The HSE06 value comes from the same code and supercells as its levels, with no dispersion forces. The rev-vdW-DF2 value comes from single points in VASP on r²SCAN's structures and spins, at each charge within 0.5 eV of the lowest in r²SCAN. HSE06's and rev-vdW-DF2's formation energies haven't been checked against measurements.", "r²SCAN+rVV10": {"program": "VASP, shifted towards our DFT code", "charge": 1, "energy_eV": 0.91}, "HSE06": {"program": "our DFT code", "charge": 1, "energy_eV": 1.2, "by_charge_with_fermi_level_at_valence_band_top_eV": {"+1": 0.5}}, "rev-vdW-DF2": {"program": "VASP, shifted towards our DFT code", "charge": 1, "energy_eV": 1.04}, "agreement": {"on_the_sign": "they agree", "spread_eV": 0.29, "spread_as_percent_of_the_mean_size": 28}}, "explaining_quantities": {"about": "These are for the first supercell, and the charges that came out stable, except those whose energy is only an estimate. Each functional relaxes from the last one's structure, and stops once it's predicted to gain under 8 meV more (16 in r²SCAN, after its first step), so distances may be a few hundredths of an Å off its own minimum, or still the last one's. One k-point can split bonds that should be equal, by as much as 6% for a soft centre in a narrow gap, and so a splitting of that size doesn't show a real distortion. A guest's move off its site may be false too. Orbitals are Kohn–Sham ones at the supercell's one k-point, which misses the band edges, and count from that functional's own valence-band top with no correction for the cell's charge, so they aren't transition levels. The nearest atoms needn't all be bonded.", "host_band_edges_on_r²SCAN+rVV10's_structure_with_the_mean_potentials_aligned": {"r²SCAN+rVV10": {"valence_band_top_eV": 0.0, "conduction_band_bottom_eV": 0.98}, "HSE06": {"valence_band_top_eV": -0.24, "conduction_band_bottom_eV": 1.15}}, "host_static_permittivity_in_r²SCAN_principal_values": [6.8, 16.4, 16.4], "r²SCAN+rVV10": {"moments_and_shares": "within VASP's atomic spheres", "by_charge": {"+1": {"nearest_atoms_Å": {"Se": [2.75, 2.75, 2.76, 2.76, 2.76, 2.76]}, "largest_move_of_a_host_atom_Å": 0.28, "the_cell's_moment_μB": 0, "highest_filled_orbital": {"eV": -0.13, "percent_on_the_guest": 0}, "lowest_empty_orbital": {"eV": 1.22, "percent_on_the_guest": 0}}}}, "HSE06": {"moments_and_shares": "Hirshfeld's and Voronoi's, in our DFT code", "by_charge": {"+1": {"nearest_atoms_Å": {"Se": [2.76, 2.76, 2.77, 2.77, 2.77, 2.77]}, "largest_move_of_a_host_atom_Å": 0.28, "the_cell's_moment_μB": 0, "highest_filled_orbital": {"eV": -0.14, "percent_on_the_guest": 0}, "lowest_empty_orbital": {"eV": 1.67, "percent_on_the_guest": 0}}}}, "DD-RSH-CAM": {"moments_and_shares": "Hirshfeld's and Voronoi's, in our DFT code", "by_charge": {"+1": {"nearest_atoms_Å": {"Se": [2.76, 2.76, 2.77, 2.77, 2.77, 2.77]}, "largest_move_of_a_host_atom_Å": 0.28, "the_cell's_moment_μB": 0, "highest_filled_orbital": {"eV": -0.12, "percent_on_the_guest": 0}, "lowest_empty_orbital": {"eV": 1.65, "percent_on_the_guest": 0}}}}}, "structure": {"host": {"relaxed_in": "r²SCAN+rVV10", "relaxed_by": "our DFT code", "cell": {"a": 3.305, "c": 13.093}, "sites": [["Mo", "2c", "1/3", "2/3", 0.25], ["Se", "4f", "1/3", "2/3", 0.6234]], "starting_structure": "a calculated one from the Materials Project"}, "defect_in_r²SCAN+rVV10": {"supercell_vectors_Å": [[9.916, 0.0, 0.0], [4.958, 8.588, 0.0], [0.0, 0.0, 13.093]], "the_16_nearest_atoms_from_the_guest_by_charge_Å": {"+1": [["Se", 0.0, -2.02, 1.87], ["Se", 0.0, 2.02, -1.87], ["Se", -1.75, 1.02, 1.87], ["Se", 1.75, -1.02, -1.87], ["Se", 1.76, 1.02, 1.87], ["Se", -1.76, -1.02, -1.87], ["Mo", -1.66, 0.96, -3.44], ["Mo", 0.0, 1.92, 3.44], ["Mo", 1.66, -0.96, 3.44], ["Mo", 0.0, -1.92, -3.44], ["Mo", -1.67, -0.96, 3.45], ["Mo", 1.67, 0.96, -3.45], ["Se", -3.3, 1.9, -1.75], ["Se", -3.3, -1.9, 1.75], ["Se", 3.3, 1.9, -1.75], ["Se", 3.3, -1.9, 1.75]]}}}, "notes": {"on all the methods": ["Charges from +1 to −1 were calculated, in a supercell of 54 atoms whose images lie 9.9 Å apart. There, at one mean-value k-point, away from Γ, VASP relaxed 33 defect structures with PBEsol, and then, with r²SCAN+rVV10, the best at each charge that the defect held. A relaxation stops, often at its first step in the second functional, once it is predicted to gain under 4 meV more in the first or 8 meV in the second (16 after its first step), and that gain is counted. One that runs out of steps may have up to 50 meV left. The size correction (after Kumagai and Oba) uses a static permittivity of 6.8 to 16.4 by axis. That correction takes the crystal as uniform, and served for the search's comparisons of sites, structures and spins in PBEsol and r²SCAN+rVV10, and for relaxation energies. For the formation energies and levels it was then replaced, in each functional and supercell, by a like correction for a Gaussian charge in a stack of dielectric slabs, one for each layer, with 0.6 Å of vacuum between them and the same overall permittivities. That includes a dipole across the nearest gap between layers, whose size was matched to the far atoms' potentials. None of the tests against measurements used the slabs. Of the structures in PBEsol, 24 began from random places, at a charge of +1, and one of these came to no usable end. An earlier best structure at each such charge was also relaxed further in PBEsol, towards a tolerance of 0.2 meV. Where PBEsol left other forms near the best there, the lowest few were relaxed in r²SCAN+rVV10 too. That stage found no clearly lower state that is counted.", "Each layer's mean position in its plane was held, since in a supercell one defect can make whole layers slide, as it couldn't in a large crystal.", "Only its likeliest places and some random ones were calculated, so a lower one may have been missed.", "A guest that takes a host atom's site, and leaves that atom between the others, can count as this defect too, but the search often misses such forms. The values aren't compared with those of the two as separate defects, which may cost less.", "Only the nearest neighbours are listed, so longer bonds may be left out.", "Every value leaves out spin–orbit coupling, which in r²SCAN+rVV10 hardly changes the host's gap.", "The host was relaxed with its symmetry kept. On a coarser k-mesh that both codes took, VASP's gap with the supercell's PAW files differs from our DFT code's in HSE06 by −0.001 eV (−0.1%), and in DD-RSH-CAM by +0.014 eV (+1.0%).", "DD-RSH-CAM's share of exact exchange comes from the electronic permittivity in r²SCAN, and wasn't made self-consistent. Fitted to the screening in the random-phase approximation on r²SCAN's bands, its inverse range is 1.35 Å⁻¹.", "The search can still miss a lower structure. In 91 settled defects of a random sample, twelve further random starting structures at each charge that they held lowered the least energy at some Fermi level by over 0.1 eV in 11, in r²SCAN's first supercell. The median of those falls was 0.4 eV (17% of the gap), and the largest 1.9 eV. Counting unstable charges too, 27 of 424 states fell by over 0.1 eV. This record's search had one more round than was tested there, and how often that still misses a structure wasn't measured.", "To scale any error here, 0.1 eV is 7.2% of this crystal's gap in HSE06. The tests and other runs of ours that the methods' notes cite mostly used earlier builds of the programs."], "on r²SCAN+rVV10": ["Aligned by the mean electrostatic potential, HSE06's valence-band top lies 0.24 eV below r²SCAN+rVV10's, and its conduction-band bottom 0.18 eV above r²SCAN+rVV10's, whose gap is 0.98 eV with the supercell's settings. Unless it is said below, a deep level stays put while those edges move, so its depth changes by that edge's shift.", "With r²SCAN+rVV10, VASP also relaxed the states that are stable or nearly so in a larger supercell, of 114 atoms whose images lie 14.4 Å apart, and corrected them likewise. That changed their energies by +0.09 eV at +1. In that cell they and the perfect crystal were last relaxed with four k-points in place of one, which by itself changed their energies by up to 0.01 eV. The results include those changes, while the structures are the first cell's. Any other charge takes the change of the nearest one that was repeated. Counting from the valence-band top, the first cell alone gave (+1/0) shallow, about 0.054 eV from the conduction-band bottom by a hydrogen-like model.", "The level (+1/0) is shallow: no deeper state of its electron was found by a search that began in PBEsol, and a hydrogen-like model with a calculated band mass of 0.59 free-electron masses binds it by roughly 0.054 eV.", "At a charge of +1, it has 6 Se at 2.76 Å.", "From its element at 0 K, whatever else that would form, it costs 1.52 eV less.", "The supercell's shape and volume were held, and the strain around this K reaches its images, so the formation energies may be too high or too low.", "The chemical potentials rest on energies at 0 K in r²SCAN+rVV10, by our DFT code, of the elements, the host and any competing phases, each relaxed within its symmetry and searched for lower magnetic states in small cells. Those phases were picked from lists of known and predicted crystals by earlier calculations and learned potentials' estimates, so one may have been missed. Unmeasured cells that seem to be only the host with a little of the guest weren't counted."], "on HSE06": ["Our DFT code then relaxed the perfect cell and two of the defect's structures in HSE06, on the same lattice but without dispersion forces. The perfect cell's atoms moved by up to 0.02 Å, which gained 0.16 eV, and the defect's structures were given the same moves beforehand. The valence-band top and the gap of 1.41 eV are HSE06's by our DFT code for the crystal's own cell, whose atoms were relaxed likewise, but on a k-mesh and with its symmetry kept. That widened the gap by 0.02 eV.", "At each structure's end our DFT code searched for a lower electronic state, with the net spin free. The atoms were held in that search, so it can miss a state that is lower only once they have moved. For the states that count it found none more than 0.03 eV lower.", "With r²SCAN+rVV10, VASP also relaxed the states that are stable or nearly so in a larger supercell, of 114 atoms whose images lie 14.4 Å apart, and corrected them likewise. That changed their energies by +0.09 eV at +1. In that cell they and the perfect crystal were last relaxed with four k-points in place of one, which by itself changed their energies by up to 0.01 eV. HSE06 wasn't run in that cell, and its energies at those charges are given the same changes. Any other charge takes the change of the nearest one that was repeated.", "As the Fermi level rises through the gap, the defect's charge goes from +1 to 0. (+1/0) is shallow: no deeper state of its electron was found, and a hydrogen-like model with a calculated band mass of 0.59 free-electron masses binds it by roughly 0.054 eV. No negative state was found to be stable in the gap.", "Counting from the valence-band top, the study from r²SCAN+rVV10's energies, in HSE06's gap of 1.39 eV on r²SCAN's structure, has (+1/0) shallow, about 0.054 eV from the conduction-band bottom by a hydrogen-like model.", "At a charge of +1, it has 6 Se at 2.77 Å.", "In HSE06 some of the charge is in a band at a charge of 0, so that state is left out.", "The defect's own relaxation in HSE06 gained 0.01 eV at +1.", "These further numbers aren't settled. A state at a charge of 0 isn't counted, since some of the charge is in a band. If it is counted, then by HSE06's own states, at +1 and 0, (+1/0) lies 0.01 eV below the conduction-band bottom. The energy of so spread an electron depends on the cell. At its one k-point, the perfect crystal's lowest empty level lies 0.29 eV above the conduction-band bottom, and the electron gains up to 0.12 eV by exchange with itself.", "A shallow level's depth isn't the hybrid's own, since the model takes the mass and permittivity that the study in r²SCAN used."], "on DD-RSH-CAM": ["Our DFT code then relaxed the perfect cell and two of the defect's structures in DD-RSH-CAM, on the same lattice but without dispersion forces. The perfect cell's atoms moved by up to 0.02 Å, which gained 0.14 eV, and the defect's structures were given the same moves beforehand. The valence-band top and the gap of 1.38 eV are DD-RSH-CAM's by our DFT code for the crystal's own cell, whose atoms were relaxed likewise, but on a k-mesh and with its symmetry kept. That widened the gap by 0.02 eV. DD-RSH-CAM's share of exact exchange falls from 100% at short range to 8% at long range, which is the inverse of the crystal's electronic permittivity, and is half way between at 0.4 Å. Where a band edge is made of d levels whose shell isn't full, DD-RSH-CAM's gap can be far too wide: by 1 to 3 eV in the monoxides from MnO to NiO (Liu et al., 2020, J. Phys.: Condens. Matter 32, 015502). In our tests it is 0.7 eV too wide in TiO₂, whose shell is empty, and in LiCoO₂, whose cobalt has no moment, it is 6.5 eV where HSE06 gives 4.2.", "At each structure's end our DFT code searched for a lower electronic state, with the net spin free. The atoms were held in that search, so it can miss a state that is lower only once they have moved. For the states that count it found none more than 0.03 eV lower.", "With r²SCAN+rVV10, VASP also relaxed the states that are stable or nearly so in a larger supercell, of 114 atoms whose images lie 14.4 Å apart, and corrected them likewise. That changed their energies by +0.09 eV at +1. In that cell they and the perfect crystal were last relaxed with four k-points in place of one, which by itself changed their energies by up to 0.01 eV. DD-RSH-CAM wasn't run in that cell, and its energies at those charges are given the same changes. Any other charge takes the change of the nearest one that was repeated.", "As the Fermi level rises through the gap, the defect's charge goes from +1 to 0. (+1/0) is shallow: no deeper state of its electron was found, and a hydrogen-like model with a calculated band mass of 0.59 free-electron masses binds it by roughly 0.054 eV. No negative state was found to be stable in the gap.", "Counting from the valence-band top, the study from r²SCAN+rVV10's energies, in HSE06's gap of 1.4 eV, has (+1/0) shallow, about 0.054 eV from the conduction-band bottom by a hydrogen-like model.", "At a charge of +1, it has 6 Se at 2.77 Å.", "In DD-RSH-CAM some of the charge is in a band at a charge of 0, so that state is left out.", "The defect's own relaxation in DD-RSH-CAM gained 0.00 eV at +1.", "These further numbers aren't settled. A state at a charge of 0 isn't counted, since some of the charge is in a band. If it is counted, then by DD-RSH-CAM's own states, at +1 and 0, (+1/0) lies 0.04 eV below the conduction-band bottom. The energy of so spread an electron depends on the cell. At its one k-point, the perfect crystal's lowest empty level lies 0.30 eV above the conduction-band bottom, and the electron gains up to 0.14 eV by exchange with itself.", "A shallow level's depth isn't the hybrid's own, since the model takes the mass and permittivity that the study in r²SCAN used."]}, "run_times": ["HSE06 single point, with a search for lower states, in our DFT code (54 atoms): 351 s on 8 vCPUs (AMD EPYC).", "HSE06 relaxation, with a search for lower states, in our DFT code, 3 runs (54 to 55 atoms): 194 to 3,415 s each on 8 vCPUs (AMD EPYC).", "HSE06 band edges of the host in our DFT code (6 atoms): 7 s on 16 vCPUs (AMD EPYC).", "HSE06 relaxation of the host's own cell in our DFT code (6 atoms): 10 s on 8 vCPUs (AMD EPYC).", "HSE06 band edges of the host in our DFT code (6 atoms): 25 s on 8 vCPUs (Intel Xeon).", "DD-RSH-CAM single point, with a search for lower states, in our DFT code (54 atoms): 367 s on 8 vCPUs (AMD EPYC).", "DD-RSH-CAM relaxation, with a search for lower states, in our DFT code, 3 runs (54 to 55 atoms): 278 to 5,231 s each on 8 vCPUs (AMD EPYC, Intel Xeon).", "DD-RSH-CAM band edges of the host in our DFT code (6 atoms): 7 s on 16 vCPUs (AMD EPYC).", "DD-RSH-CAM relaxation of the host's own cell in our DFT code (6 atoms): 13 s on 8 vCPUs (AMD EPYC).", "DD-RSH-CAM band edges of the host in our DFT code (6 atoms): 30 s on 8 vCPUs (Intel Xeon).", "HSE06 single point of a reference in our DFT code (1 atoms): 9 s on 8 vCPUs (AMD EPYC).", "r²SCAN+rVV10 single point, with a search for lower states, in our DFT code, 2 runs (54 to 55 atoms): 124 to 126 s each on 8 vCPUs (AMD EPYC).", "r²SCAN+rVV10 single point of a reference in our DFT code (1 atoms): 5 s on 8 vCPUs (AMD EPYC)."]}